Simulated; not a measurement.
{"formula": "Ni4CuAl2", "space_group": "P2_1/m", "property": "optical response and colour of a metal", "method": {"name": "r²SCAN", "program": "dft", "known_error": "In our tests on 21 metals, its reflectance near 633 nm missed the measured one by 4 percentage points in the median, but by 19 to 28 in copper, TiN and AuAl₂, and in an earlier test by 38 in VN."}, "notes": ["The spectrum is that of independent particles, without local fields or spin–orbit coupling. The free electrons' damping isn't calculated, but taken as 0.1 eV. The transitions between bands are smeared by 0.1 eV, and their lifetimes, which would smooth peaks and dips, are left out.", "A reflectance is a flat surface's at normal incidence, and the colour is that of its mirror reflection in daylight. They and ε are means over polarisations. The film is free-standing and has that mean ε, and the sunlight is AM1.5G. The sphere is far smaller than the wavelength, and a value for a range is a mean over photon energy.", "The lowest plasmon is taken as the first energy at which ε₁ rises through zero with an ε₂ under 2, or under 5 if that zero is sharp. The strongest peak of energy loss can lie far higher. Over 8 eV ε₁ often grazes zero, so the plasmon can be many eV wide, and another zero could have counted. Its energy hasn't been tested against measurement."], "structure": {"cell": {"a": 4.4, "b": 4.087, "c": 9.055, "beta": 103.72}, "sites": [["Ni", "2e", 0.1029, 0.25, 0.3593], ["Ni", "2e", 0.3804, 0.25, 0.9297], ["Ni", "2e", 0.6647, 0.25, 0.5051], ["Ni", "2e", 0.8111, 0.25, 0.7879], ["Cu", "2e", 0.5171, 0.25, 0.2166], ["Al", "2e", 0.2327, 0.25, 0.6414], ["Al", "2e", 0.9418, 0.25, 0.0794]], "relaxed_in": "r²SCAN", "starting_structure": "a calculated one from the Alexandria database"}, "values": {"unscreened_plasma_energy_of_free_electrons_eV": 4.48, "least_unscreened_plasma_energy_over_polarisations_eV": 4.41, "polarisation_of_plasmon_and_onset": "none, as they are those of the mean ε", "lowest_plasmon_eV": 16.17, "interband_onset_eV": null, "reflectance_percent": {"450 nm": 51, "550 nm": 58, "633 nm": 60, "650 nm": 61}, "permittivity_at_633_nm": {"ε1": -6.4, "ε2": 17}, "interband_ε2": {"0.5 eV": 76, "0.75 eV": 40, "1 eV": 30, "1.25 eV": 26, "1.5 eV": 22, "2 eV": 17, "3 eV": 8.9, "5 eV": 9.6}, "plasmonic_quality_−ε1/ε2_at_633_nm": 0.37, "colour_CIELAB": {"L*": 81, "a*": -1, "b*": 6, "C*": 6}, "sunlight_absorbed_by_an_opaque_piece_percent": 36, "daylight_through_a_10_nm_film_percent": 28, "width_of_hyperbolic_range_eV": 0.0, "absorption_of_a_small_sphere_in_water_um2_per_um3": {"400 to 700 nm": 22, "700 to 1350 nm": 5.2}, "mean_interband_ε2_from_800_to_2500_nm": 35}, "ground_state": {"method": "r²SCAN", "program": "dft", "energy_above_hull_meV_per_atom": 72, "magnetic_order": "none"}, "notes_on_the_results": {"notes": ["The free electrons' plasma energy is 4.48 eV (4.6 at 3° from c, 4.4 along b and 4.4 nearly perpendicular to the bc plane). The mean ε₁ first rises through zero at 3.77 eV, but with an ε₂ of 6.8 that is too damped to count as a plasmon. The lowest zero that is sharp, or has little loss, is the plasmon at 16.17 eV.", "Up to 8 eV, the mean ε₂ of the transitions between bands has a local peak of 9.7 at 5.1 eV. It is already over 1 at 0.3 eV, the lowest energy that is looked at, so no onset is given. A clear window, in which it stays under 1 just above the plasmon, is looked for only where the plasmon lies under 5 eV.", "At 633 nm, depending on the polarisation, the reflectance runs from 59 to 61%, a contrast of 2 points.", "Between 0.5 and 5 eV, a small sphere of it in water absorbs with its most prominent peak at 3.81 eV, where its cross-section for each volume is 47 μm² per μm³ and ε is −0.22 + 6.4i for the polarisation that absorbs most. The sphere's plasmon needs ε₁ near −3.5 and a small ε₂.", "From 5.06 eV to 5.56 eV, ε₁ is negative for one polarisation and positive for another, and that is the widest of several such stretches. But to count as hyperbolic it has to be larger in size than ε₂ in both, and no such range is 0.05 eV wide. Within that stretch it comes nearest at 5.28 eV, where ε is −1.6 + 9.8i at 4° from c and 1.4 + 8.9i along b."]}, "run_times": {"this_property": ["r²SCAN single point with independent-particle optics (14 atoms, 384 k-points, 192-point k-mesh for the optics, 194 bands, k·p interpolation between the k-points): 2.2 min on 16 vCPUs (Intel Xeon)."]}}